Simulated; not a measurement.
{"formula": "Sr2Ir2In", "space_group": "Immm", "property": "Bader charges", "method": {"name": "r²SCAN, with Bader's analysis of the density", "program": "our DFT code", "known_error": "In our tests on over 100 crystals, our DFT code's and VASP's mean charges of an element differed by 0.01 e in the median, and by about 0.3 e at most, in perchlorates, where our DFT code's match a calculation with all the electrons."}, "notes": ["A Bader charge is not an oxidation state: in a salt it's usually smaller, and in an alloy it also counts how the atoms share the space.", "Our own script averages the atoms' charges, and gives any maximum of the density on a bond between two like atoms of a non-metal or metalloid to those atoms.", "Electrons between the atoms, as in an electride, count as an atom's unless the density has a maximum there.", "The values leave out spin–orbit coupling."], "caution": "The crystal's structure or ground state is in some doubt; see the notes after the results.", "structure": {"cell": {"a": 4.363, "b": 5.924, "c": 9.476}, "sites": [["Sr", "4i", 0, 0, 0.2968], ["Ir", "4g", 0, 0.2876, 0], ["In", "2b", 0, 0.5, 0.5]], "relaxed_in": "r²SCAN", "starting_structure": "a calculated one from the Alexandria database"}, "values": {"mean_charges_e": {"Sr": 1.32, "Ir": -1.38, "In": 0.12}, "mean_basin_volumes_Å3": {"Sr": 19.1, "Ir": 29.9, "In": 24.6}}, "ground_state": {"method": "r²SCAN", "program": "our DFT code", "energy_above_hull_meV_per_atom": 20, "magnetic_order": "none"}, "notes_on_the_results": {"notes": ["The remaining notes are on the crystal's structure and ground state.", "Another structure of this formula, one from OQMD in space group C2/c, lies 10 meV per atom below the crystal.", "Spin–orbit coupling takes the ground state's density of states at the Fermi level from 0.37 to 0.49 per eV per atom."]}, "run_times": {"this_property": ["Our DFT code, r²SCAN single point with Bader charges (5 atoms, 800 k-points): 14 s on 4 vCPUs (AMD EPYC)."]}}